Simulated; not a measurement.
{"material": "ZrNiGa", "structure_type": "space group P-62m", "space_group": "P-62m (189)", "method": "Plane-wave PAW DFT, on a perfect, fully ordered crystal. r²SCAN, PBEsol and RPBE each relaxed it at 0 K within its space group, and searched its primitive cell for a lower electronic or magnetic state. Each keeps its own lattice. The main method is r²SCAN, whose lattice and moments any further method takes, with no such search. Spin–orbit coupling is left out unless it's named. The linearised Boltzmann equation was solved with harmonic phonons and their couplings from density-functional perturbation theory. It leaves out thermal expansion, anharmonicity, defects, and scattering by other electrons or by spins. A mean resistivity is that of the mean conductivity. A mean free path is the Fermi surface's ρλ over the resistivity, unless it's weighted by the current.", "lab_check": "This method missed its lab check. At room temperature the main method differed from the measured phonon-limited resistivities of 10 compounds by a factor of 1.6 on average (7 too low). Studies of one compound can differ by 70%. It differed from 16 less certain values, most of which include defects' resistance, by a factor of 1.9 on average (15 too low).", "conventional_cell_by_method": {"r²SCAN": {"a_A": 6.8455, "c_A": 3.4473}, "PBEsol": {"a_A": 6.7996, "c_A": 3.4281}, "RPBE": {"a_A": 6.9551, "c_A": 3.4911}}, "primitive_cell_in_r²SCAN": {"vectors_A": [[6.8455, 0.0, 0.0], [-3.4227, 5.9284, 0.0], [0.0, 0.0, 3.4473]], "fractional_sites": [["Zr", 0.4035, 0.0, 0.0], ["Zr", 0.0, 0.4035, 0.0], ["Zr", 0.5965, 0.5965, 0.0], ["Ni", 0.0, 0.0, 0.0], ["Ni", 0.3333, 0.6667, 0.5], ["Ni", 0.6667, 0.3333, 0.5], ["Ga", 0.7418, 0.0, 0.5], ["Ga", 0.0, 0.7418, 0.5], ["Ga", 0.2582, 0.2582, 0.5]]}, "doubts": ["Some of these results are doubtful; see the notes after them."], "no_result_at_295_K": {"r²SCAN": "Its harmonic phonons have imaginary modes, of up to 4.5i meV, beside which the resistivity has no converged value. With any such modes left out, the bulk's mean came to 109 µΩ cm at 295 K, which may be far off.", "PBEsol": "Its harmonic phonons have imaginary modes, of up to 2.9i meV, beside which the resistivity has no converged value. With any such modes left out, the bulk's mean came to 96.1 µΩ cm at 295 K, which may be far off.", "RPBE": "Its harmonic phonons have imaginary modes, of up to 3.4i meV, beside which the resistivity has no converged value. With any such modes left out, the bulk's mean came to 106 µΩ cm at 295 K, which may be far off.", "r²SCAN with spin–orbit coupling": "Its harmonic phonons have imaginary modes, of up to 4.6i meV, beside which the resistivity has no converged value. With any such modes left out, the bulk's mean came to 107 µΩ cm at 295 K, which may be far off."}, "no_result_at_373_K": {"r²SCAN": "Its harmonic phonons have imaginary modes, of up to 4.7i meV, beside which the resistivity has no converged value. With any such modes left out, the bulk's mean came to 124 µΩ cm at 373 K, which may be far off.", "PBEsol": "Its harmonic phonons have imaginary modes, of up to 3.2i meV, beside which the resistivity has no converged value. With any such modes left out, the bulk's mean came to 117 µΩ cm at 373 K, which may be far off.", "RPBE": "Its harmonic phonons have imaginary modes, of up to 3.7i meV, beside which the resistivity has no converged value. With any such modes left out, the bulk's mean came to 129 µΩ cm at 373 K, which may be far off.", "r²SCAN with spin–orbit coupling": "Its harmonic phonons have imaginary modes, of up to 4.8i meV, beside which the resistivity has no converged value. With any such modes left out, the bulk's mean came to 122 µΩ cm at 373 K, which may be far off."}, "no_result_at_673_K": {"r²SCAN": "Its harmonic phonons have imaginary modes, of up to 5.8i meV, beside which the resistivity has no converged value. With any such modes left out, the bulk's mean came to 185 µΩ cm at 673 K, which may be far off.", "PBEsol": "Its harmonic phonons have imaginary modes, of up to 4.5i meV, beside which the resistivity has no converged value. With any such modes left out, the bulk's mean came to 186 µΩ cm at 673 K, which may be far off.", "RPBE": "Its harmonic phonons have imaginary modes, of up to 4.8i meV, beside which the resistivity has no converged value. With any such modes left out, the bulk's mean came to 199 µΩ cm at 673 K, which may be far off.", "r²SCAN with spin–orbit coupling": "Its harmonic phonons have imaginary modes, of up to 5.8i meV, beside which the resistivity has no converged value. With any such modes left out, the bulk's mean came to 182 µΩ cm at 673 K, which may be far off."}, "notes_on_the_results": {"doubts": ["In r²SCAN, PBEsol, RPBE and r²SCAN with spin–orbit coupling the program warned that its phonons hadn't converged with their meshes.", "Its lattice has imaginary harmonic phonons at 295 K in r²SCAN, PBEsol, RPBE and r²SCAN with spin–orbit coupling, of up to 4.6i meV. Whether the real crystal keeps this structure wasn't calculated."]}, "run_times": ["r²SCAN relaxation of the crystal, with a search for lower electronic states, in the DFT code (9 atoms): 152 s on 32 vCPUs (Intel Xeon).", "PBEsol relaxation of the crystal, with a search for lower electronic states, in the DFT code (9 atoms): 87 s on 32 vCPUs (Intel Xeon).", "RPBE relaxation of the crystal, with a search for lower electronic states, in the DFT code (9 atoms): 73 s on 32 vCPUs (Intel Xeon).", "r²SCAN phonons and phonon-limited resistivity, in the DFT code, 2 runs (9 atoms): 6,325 to 13,024 s each on 32 vCPUs (Intel Xeon).", "PBEsol phonons and phonon-limited resistivity, in the DFT code, 2 runs (9 atoms): 3,268 to 4,723 s each on 32 vCPUs (AMD EPYC).", "RPBE phonons and phonon-limited resistivity, in the DFT code, 2 runs (9 atoms): 2,777 to 5,822 s each on 32 vCPUs (AMD EPYC).", "r²SCAN with spin–orbit coupling phonons and phonon-limited resistivity, in the DFT code, in which at least one calculation stopped for want of memory, 2 runs: 6,622 to 21,397 s each on 32 vCPUs (AMD EPYC 9755, Intel Xeon).", "r²SCAN with spin–orbit coupling phonons and phonon-limited resistivity, in the DFT code, 2 runs (9 atoms): 1,010 to 1,265 s each on one H100.", "r²SCAN phonons and phonon-limited resistivity, in the DFT code (9 atoms): 945 s on one H100."]}